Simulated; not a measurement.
{"formula": "PaPt3", "space_group": "P6_3/mmc", "property": "optical response and colour of a metal", "method": {"name": "r²SCAN", "program": "dft", "known_error": "In our tests on 21 metals, its reflectance near 633 nm missed the measured one by 4 percentage points in the median, but by 19 to 28 in copper, TiN and AuAl₂, and in an earlier test by 38 in VN."}, "notes": ["The spectrum is that of independent particles, without local fields or spin–orbit coupling. The free electrons' damping isn't calculated, but taken as 0.1 eV. The transitions between bands are smeared by 0.1 eV, and their lifetimes, which would smooth peaks and dips, are left out.", "A reflectance is a flat surface's at normal incidence, and the colour is that of its mirror reflection in daylight. They and ε are means over polarisations. The film is free-standing and has that mean ε, and the sunlight is AM1.5G. The sphere is far smaller than the wavelength, and a value for a range is a mean over photon energy. The dip is the lowest clear local minimum from 390 to 750 nm, and its place is only rough.", "Correlation, which makes the electrons of a narrow f band heavier, is left out, so the real plasma energies are probably lower. r²SCAN misplaces the f levels of Pa, so the transitions from or to them are unreliable.", "The lowest plasmon is taken as the first energy at which ε₁ rises through zero with an ε₂ under 2, or under 5 if that zero is sharp. The strongest peak of energy loss can lie far higher. Over 8 eV ε₁ often grazes zero, so the plasmon can be many eV wide, and another zero could have counted. Its energy hasn't been tested against measurement.", "The remaining notes are on the crystal's structure and ground state.", "Few compounds of Pa have been made, so a missing competing phase is likelier than usual.", "DFT can miss strong correlation in the 5f bands of protactinium, so the real states at the Fermi level may be quite different."], "caution": "The crystal's structure or ground state is in some doubt; see the notes after the results.", "values": {"unscreened_plasma_energy_of_free_electrons_eV": 3.45, "least_unscreened_plasma_energy_over_polarisations_eV": 3.11, "polarisation_of_plasmon_and_onset": "across c", "lowest_plasmon_eV": 14.7, "interband_onset_eV": null, "reflectance_percent": {"450 nm": 49, "550 nm": 45, "633 nm": 51, "650 nm": 52}, "permittivity_at_633_nm": {"ε1": 6.9, "ε2": 21}, "dip_in_reflectance": {"wavelength_nm": 550, "reflectance_percent": 44}, "interband_ε2": {"0.5 eV": 12, "0.75 eV": 15, "1 eV": 15, "1.25 eV": 22, "1.5 eV": 27, "2 eV": 19, "3 eV": 17, "5 eV": 17}, "colour_CIELAB": {"L*": 74, "a*": 3, "b*": -2, "C*": 4}, "sunlight_absorbed_by_an_opaque_piece_percent": 50, "daylight_through_a_10_nm_film_percent": 25, "width_of_hyperbolic_range_eV": 0.0, "absorption_of_a_small_sphere_in_water_um2_per_um3": {"400 to 700 nm": 9.0, "700 to 1350 nm": 3.1}, "mean_interband_ε2_from_800_to_2500_nm": 18}, "structure": {"cell": {"a": 5.716, "c": 5.084}, "sites": [["Pa", "2c", "1/3", "2/3", 0.25], ["Pt", "6h", 0.8347, 0.6694, 0.25]], "relaxed_in": "r²SCAN", "starting_structure": "a calculated one from the Materials Project"}, "ground_state": {"method": "r²SCAN", "program": "dft", "energy_above_hull_meV_per_atom": 0, "magnetic_order": "none"}, "notes_on_the_results": {"notes": ["The free electrons' plasma energy is 3.45 eV (3.6 across c and 3.1 along c). The plasmon is given for light polarised across c, where the crystal conducts best. That polarisation's ε₁ first rises through zero at 0.59 eV, but with an ε₂ of 22 that is too damped to count as a plasmon. The lowest zero that is sharp, or has little loss, is the plasmon at 14.70 eV.", "Up to 8 eV, the mean ε₂ of the transitions between bands has local peaks of 28 at 1.6 eV and 25 at 3.7 eV. For light polarised across c, the ε₂ of the transitions between bands is already over 1 at 0.3 eV, the lowest energy that is looked at, so no onset is given. A clear window, in which it stays under 1 just above the plasmon, is looked for only where the plasmon lies under 5 eV.", "The absorption of a small sphere of it in water has no strong, clear peak between 0.5 and 5 eV, but rises to 31 μm² per μm³ by 5 eV. The sphere's plasmon needs ε₁ near −3.5 and a small ε₂.", "From 4.28 eV to 4.72 eV, ε₁ is negative for one polarisation and positive for another. But to count as hyperbolic it has to be larger in size than ε₂ in both, and no such range is 0.05 eV wide. Within that stretch it comes nearest at 4.38 eV, where ε is −1.8 + 23i across c and 1.4 + 18i along c.", "The remaining notes are on the crystal's structure and ground state.", "Only estimates put some other structures of this formula higher, so one may still be lower. They rest on stored DFT results in the DFT code's r²SCAN."]}, "run_times": {"this_property": ["r²SCAN single point with independent-particle optics (8 atoms, 576 k-points, 97 empty bands): 30 min on 4 vCPUs (AMD EPYC)."]}}